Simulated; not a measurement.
{"formula": "HfV2MoO6", "space_group": "R3", "property": "magnetic ground state among collinear orders", "method": {"name": "r²SCAN+U (U = 1 eV on V and 2.7 eV on Mo)", "program": "our DFT code", "known_error": "On oxides and halides with a U in our tests, it told rightly whether a magnet has a net moment or is an antiferromagnet in 158 of 184, missed measured ordered moments by 0.3 μB on average, and gave an order to 10 of 11 that really have none. Its competing phases and elements may have used any of our builds. Put on one zero, their energies agreed within 0.13 meV per atom in nine of ten, but about one magnetic run in fifty ended in another state."}, "notes": ["The moments are spins alone, and a site's is that within a sphere whose radius is about 0.4 of its atom's shortest bond. That holds only a third to three quarters of a 4d or 5d ion's spin.", "A label such as V2 counts that element's sites, in the structure's order.", "The values with spin–orbit coupling rest on a further run, with no atom moved and the spins started along c. All the others leave it out.", "In r²SCAN+U, our DFT code puts Mo₂O₃, of which our lists have no measured sample, 0.2 eV per Mo below a mixture of Mo and MoO₂, with the metal at its fitted energy. VASP, whose U acts on other orbitals, puts it 0.1 eV above. So the energy of a reaction in which trivalent Mo changes its valence is unsure by a few tenths of an eV per Mo, which can bear on the energy above the hull.", "The gap in r²SCAN+U may be too narrow, but a U on Mo or W can also open a gap in a crystal that is really a metal."], "caution": "Some of these results are doubtful; see the notes after them.", "values": {"magnetic_order": "antiferromagnetic", "kind_of_order_is_decided_in_this_method": true, "net_moment_μB_per_formula_unit": 0.0, "site_moments_μB": {"V2": [1.57, -1.57], "V1": [2.1, -2.1], "Mo": [1.72, -1.72]}, "with_spin_orbit": {"sizes_of_spin_moments_μB": {"V": {"from": 1.57, "to": 2.1}, "Mo": 1.72}}, "without_it_on_the_same_k_points": {"sizes_of_spin_moments_μB": {"V": {"from": 1.57, "to": 2.1}, "Mo": 1.72}}, "list_of_orders": [{"order": "the ground state's order (spins opposed in all of the Mo–V2 pairs at 2.88 Å, all of the Mo–V1 pairs at 3.10 Å, none of the Mo–V2 pairs at 3.58 Å, all of the V1–V2 pairs at 3.85 Å and none at 3.89 Å)", "energy_meV_per_magnetic_atom": -123}, {"order": "Mo opposed to V (spins opposed in all of the Mo–V2 pairs at 2.88 Å, all of the Mo–V1 pairs at 3.10 Å, all of the Mo–V2 pairs at 3.58 Å, none of the V1–V2 pairs at 3.85 Å and none at 3.89 Å)", "energy_meV_per_magnetic_atom": -113}, {"order": "spins opposed in none of the Mo–V2 pairs at 2.88 Å, all of the Mo–V1 pairs at 3.10 Å, none of the Mo–V2 pairs at 3.58 Å, all of the V1–V2 pairs at 3.85 Å and all at 3.89 Å", "energy_meV_per_magnetic_atom": -110}, {"order": "parallel spins", "energy_meV_per_magnetic_atom": 0}]}, "structure": {"cell": {"a": 5.218, "c": 14.505}, "sites": [["Hf", "3a", 0, 0, 0], ["V", "3a", 0, 0, 0.198], ["V", "3a", 0, 0, 0.7017], ["Mo", "3a", 0, 0, 0.5042], ["O", "9b", 0.0013, 0.3029, 0.6045], ["O", "9b", 0.0321, 0.6807, 0.7655]], "relaxed_in": "r²SCAN+U (U = 1 eV on V and 2.7 eV on Mo)", "starting_structure": "a calculated one from the Alexandria database"}, "ground_state": {"method": "r²SCAN+U", "program": "our DFT code", "energy_above_hull_meV_per_atom": 65}, "notes_on_the_results": {"notes": ["By their coarse meshes of k-points, the list's energies can be several meV off.", "The crystal's relaxation began in space group P1 with 10 atoms in the primitive cell, and ended within 0.03 Å of the higher symmetry of space group R3.", "The lowest calculated mixture of competing phases rests on the fitted energy of Mo, with which that metal's compounds are usually off by 0.1 eV for each of its atoms, and seldom by over 0.3. Alloys and other metal-rich compounds of Mo are left out in r²SCAN+U, and one of them might lower the mixture.", "Spins are opposed in all of the Mo–V2 pairs at 2.86 Å and in all of the Mo–V1 pairs at 3.04 Å.", "This is the lowest state found from 17 collinear starts. The list's distances and energies, per V or Mo atom, are from rougher runs with fewer k-points, on the structure relaxed from parallel spins. With the two compared states relaxed and with the full k-points, this state lies 144 meV per V or Mo atom below parallel spins. The list leaves out further states, from −99 up.", "The electrons with a U may settle in several states, and this is the lowest that a search found in this cell."]}}